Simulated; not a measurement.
{"formula": "NaY2PaS6", "space_group": "R3", "property": "orbital make-up of the electronic states", "method": {"name": "r²SCAN+rVV10, with Löwdin's projections of the states", "program": "our DFT code", "known_error": "In our tests on 61 crystals, our DFT code and VASP agreed within 0.05 eV on a centre and 1 point on a share nine times in ten, but another choice of orbitals often changes a share by 10 to 60% of itself, and typically moves a centre by 0.1 eV, or by 0.3 for an early metal's d and 0.7 for a metal's p."}, "notes": ["Our DFT code projects the states on free atoms' orbitals, made orthogonal by Löwdin's method, and our own script averages over energy, so counts and shares are approximate.", "A shell's centre is the mean energy of the middle 80% of its filled states, over all its element's atoms, and its marks are the means around their 10% and 90% points. Its count includes its share of the bonds, so a formally empty shell has one too.", "In reality the 5f states of Pa are much changed by spin–orbit coupling and by correlation, which are left out, so their figures are only a rough guide.", "The shares of the highest filled and the lowest empty state are means over any states that are degenerate with them. Those within 0.3 eV can differ, since a flatter band nearby can outweigh that state.", "The rest of the states lies in shells that aren't named, such as most elements' outer s, or in no orbital, as between the atoms. Most metals' empty p shells aren't projected on, so their neighbours' counts and shares take in part of that weight.", "The d shells of Y and Pa are wide enough to take in part of the neighbours' states, so their weight in the filled states can be too high.", "The remaining notes are on the crystal's structure and ground state.", "Few compounds of Pa have been made, so a missing competing phase is likelier than usual.", "The gap in r²SCAN+rVV10 is typically 20 to 30% too narrow, by our tests.", "With spin–orbit coupling a gap in r²SCAN+rVV10 is usually too narrow, so it needn't be nearer the real one than the gap without."], "structure": {"cell": {"a": 6.895, "c": 18.491}, "sites": [["Na", "3a", 0, 0, 0], ["Y", "3a", 0, 0, 0.2041], ["Y", "3a", 0, 0, 0.7141], ["Pa", "3a", 0, 0, 0.5161], ["S", "9b", 0.0118, 0.3595, 0.778], ["S", "9b", 0.0548, 0.6911, 0.276]], "relaxed_in": "r²SCAN+rVV10", "starting_structure": "a calculated one from the Alexandria database"}, "values": {"filled_shells": {"Y 4d": {"electrons_per_atom": 1.7, "centre_eV": null, "lower_mark_eV": null, "upper_mark_eV": -0.6}, "Pa 6d": {"electrons_per_atom": 2.7, "centre_eV": null, "lower_mark_eV": null, "upper_mark_eV": -1.1}, "Pa 5f": {"electrons_per_atom": 1.7, "centre_eV": -0.74, "lower_mark_eV": -3.0, "upper_mark_eV": -0.1}, "S 3p": {"electrons_per_atom": 4.6, "centre_eV": -1.29, "lower_mark_eV": -2.6, "upper_mark_eV": -0.2}}, "shares_within_0.3_eV_of_the_valence_band_top_percent": {"S 3p": 86, "Pa 5f": 7, "Y 4d": 3, "Pa 6d": 1, "the rest": 2}, "shares_within_0.3_eV_of_the_conduction_band_bottom_percent": {"Pa 5f": 90, "Y 4d": 6, "S 3p": 3, "Pa 6d": 1, "the rest": 2}, "shares_of_the_highest_filled_state_percent": {"S 3p": 86, "Pa 5f": 9, "Y 4d": 1, "Pa 6d": 1, "the rest": 2}, "shares_of_the_lowest_empty_state_percent": {"Pa 5f": 90, "Y 4d": 7, "S 3p": 1, "the rest": 1}}, "ground_state": {"method": "r²SCAN+rVV10", "program": "our DFT code", "energy_above_hull_meV_per_atom": 50, "magnetic_order": "none"}, "notes_on_the_results": {"notes": ["Part of Y 4d lies far down, among the s bands, which pull its lower mark down to −10.8 eV, and can pull its centre too, which comes out at −2.64 eV, so neither is given as a value.", "Part of Pa 6d lies far down, among the s bands, which pull its lower mark down to −11.2 eV, and can pull its centre too, which comes out at −3.74 eV, so neither is given as a value.", "Energies are from the valence-band top, and states are counted down to −12 eV, or −17 for Y 4d, Pa 6d and S 3p. A shell may have gaps between its marks, so its centre is a mean and needn't be a level. Weight in a distant band can pull a mark far out, and the centre too."]}, "run_times": {"this_property": ["Our DFT code, r²SCAN+rVV10 single point with density of states (10 atoms, 5×5×5 k-mesh, 10×10×10 k-mesh for the density of states): 56 s on 16 vCPUs (Intel Xeon)."]}}